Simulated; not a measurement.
{"formula": "Pd6Ag2BP", "space_group": "R-3", "property": "plasma frequency and Fermi velocity", "method": {"name": "r²SCAN", "program": "The DFT code and BoltzTraP2 26.3.1", "known_error": "In our tests on 28 metals, its plasma frequencies missed the measured ones by 13% in the median and were mostly too high, most of all in the magnets Fe and FeSn, at 1.7 and 2.6 times the measured."}, "notes": ["BoltzTraP2 interpolated the bands from 5204 irreducible k-points. The sums over the Fermi surface are at 300 K, without spin–orbit coupling. The plasma frequency is Drude's, unscreened. All electrons are taken to have one mean free path λ, which isn't calculated. Correlations that make electrons heavier are left out."], "caution": "The crystal's structure or ground state is in some doubt; see the notes after the results.", "structure": {"cell": {"a": 6.437, "c": 12.684}, "sites": [["Pd", "18f", 0.0509, 0.4393, 0.7648], ["Ag", "6c", 0, 0, 0.2878], ["B", "3a", 0, 0, 0], ["P", "3b", 0, 0, 0.5]], "relaxed_in": "r²SCAN", "starting_structure": "a calculated one from the Alexandria database"}, "values": {"plasma_frequency_eV": 3.21, "rms_fermi_velocity_1e5_m_per_s": 5.06, "resistivity_times_mean_free_path_1e-16_ohm_m2": 25.4, "lowest_plasma_frequency_eV": 3.16, "highest_plasma_frequency_eV": 3.23, "resistivity_times_mean_free_path_along_best_axis_1e-16_ohm_m2": 24.9, "resistivity_times_mean_free_path_along_worst_axis_1e-16_ohm_m2": 25.7}, "ground_state": {"method": "r²SCAN", "program": "dft", "energy_above_hull_meV_per_atom": 59, "magnetic_order": "none"}, "notes_on_the_results": {"notes": ["The plasma frequency is 3.23 eV in the ab plane and 3.16 along c, with a root mean square of 3.21. On their own k-mesh, these sums have 0.23 states per eV and atom at the Fermi level.", "The resistivity times λ is 25.7 × 10⁻¹⁶ Ω m² in the ab plane and 24.9 along c, with a harmonic mean of 25.4.", "The remaining notes are on the crystal's structure and ground state.", "The crystal's relaxation moved far from the starting structure.", "The crystal's relaxation began in space group P-1 with 10 atoms in the primitive cell, and ended within 0.03 Å of the higher symmetry of space group R-3."]}, "run_times": {"this_property": ["r²SCAN single point with band energies, 13 runs (10 atoms, 288 k-points): from 14 s (bands at 868 k-points) to 49 s (bands at 320 k-points) on 16 vCPUs, summing to 6.3 min.", "BoltzTraP2, band interpolation and Boltzmann transport, 3 runs (10 atoms, 5 bands): from 4 s (246 irreducible k-points) to 15 s (1,864 irreducible k-points) on 4 vCPUs (AMD EPYC), summing to 24 s.", "BoltzTraP2, band interpolation and Boltzmann transport (10 atoms, 5 bands, 5,204 irreducible k-points): 53 s on 32 vCPUs (Intel Xeon).", "Together these used 2.2 vCPU-hours."]}}